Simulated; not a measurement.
{"formula": "Ba4PdO6", "space_group": "R-3c", "property": "band gap", "method": {"name": "HSE06, without phonons or spin–orbit coupling, but for the values that name the coupling", "program": "dft", "known_error": "We have no test on such crystals, and in our tests on nine compounds of Pd, Pt or Ir without moments, none an oxide, fluoride or chloride, HSE06 missed the measured gap by 0.3 eV on average, either way."}, "notes": ["If this gap lies between the filled and the empty d levels of Pd, excitations within that shell can absorb light far below it."], "structure": {"cell": {"a": 10.224, "c": 12.706}, "sites": [["Ba", "6a", 0, 0, 0.25], ["Ba", "18e", 0.3698, 0, 0.25], ["Pd", "6b", 0, 0, 0], ["O", "36f", 0.0216, 0.1766, 0.4058]], "relaxed_in": "r²SCAN", "starting_structure": "a calculated one from the Materials Project"}, "values": {"band_gap_eV": 2.9, "gap_type": "direct", "valence_top_at": "Γ", "conduction_bottom_at": "Γ", "least_direct_gap_eV": 2.9, "band_gap_with_spin_orbit_eV": 2.9}, "ground_state": {"method": "r²SCAN", "program": "dft", "energy_above_hull_meV_per_atom": 0, "band_gap_eV": 1.66, "magnetic_order": "none"}, "notes_on_the_results": {"notes": ["Spin–orbit coupling doesn't change the gap in r²SCAN on this structure, and so is taken not to change HSE06's."]}, "run_times": {"this_property": ["HSE06 single point (22 atoms, 32 k-points): 24 s on 16 vCPUs (AMD EPYC).", "r²SCAN+SOC single point with band energies (22 atoms, 32 k-points, with a search for the band edges over many further k-points): 21 s on 16 vCPUs (AMD EPYC).", "Together these used 12 vCPU-minutes.", "Of these, the runs added for a study of the band edges with spin–orbit coupling (methods run: r²SCAN+SOC) used 5.6 vCPU-minutes.", "A calculation may also rest on runs that weren't added for it."]}}